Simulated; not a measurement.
{"formula": "ZnIn4Ga3", "space_group": "C2/m", "property": "orbital make-up of the electronic states", "method": {"name": "r²SCAN, with Löwdin's projections of the states", "program": "our DFT code", "known_error": "In our tests on 61 crystals, our DFT code and VASP agreed within 0.05 eV on a centre and 1 point on a share nine times in ten, but another choice of orbitals often changes a share by 10 to 60% of itself, and typically moves a centre by 0.1 eV, or by 0.3 for an early metal's d and 0.7 for a metal's p."}, "notes": ["Our DFT code projects the states on free atoms' orbitals, made orthogonal by Löwdin's method, and our own script averages over energy, so counts and shares are approximate.", "A shell's centre is the mean energy of the middle 80% of its filled states, over all its element's atoms, and its marks are the means around their 10% and 90% points. Its count includes its share of the bonds, so a formally empty shell has one too.", "In our tests against measurement (in arXiv:1505.05245 and arXiv:2007.11150), r²SCAN put the d states of Zn and Cd 1.6 to 3.2 eV too high.", "Energies are from the Fermi level, and states are counted down to −17 eV. A shell may have gaps between its marks, so its centre is a mean and needn't be a level. Weight in a distant band can pull a mark far out, and the centre too.", "Densities of states are of both spins, and are converged to about 5%, except beside narrow peaks and in dips. Those at the Fermi level are averaged over about 0.1 eV, so beside a steep edge they take in its tail.", "The rest of the states lies in shells that aren't named, such as most elements' outer s, or in no orbital, as between the atoms. Most metals' empty p shells aren't projected on, so their neighbours' counts and shares take in part of that weight.", "These states are calculated without spin–orbit coupling, which would split In 5p."], "structure": {"cell": {"a": 21.351, "b": 4.092, "c": 4.103, "beta": 100.03}, "sites": [["Zn", "2a", 0, 0, 0], ["In", "4i", 0.2218, 0, 0.7242], ["In", "4i", 0.3778, 0, 0.8804], ["Ga", "2d", 0, 0.5, 0.5], ["Ga", "4i", 0.087, 0, 0.5852]], "relaxed_in": "r²SCAN", "starting_structure": "a calculated one from the Alexandria database"}, "values": {"filled_shells": {"Zn 3d": {"electrons_per_atom": 10.0, "centre_eV": -7.77, "lower_mark_eV": -8.0, "upper_mark_eV": -7.5}, "In 5s": {"electrons_per_atom": 1.3, "centre_eV": -4.56, "lower_mark_eV": -8.5, "upper_mark_eV": -1.1}, "In 5p": {"electrons_per_atom": 1.6, "centre_eV": -3.76, "lower_mark_eV": -8.5, "upper_mark_eV": -0.6}, "Ga 4s": {"electrons_per_atom": 1.2, "centre_eV": -5.97, "lower_mark_eV": -10.0, "upper_mark_eV": -1.5}, "Ga 4p": {"electrons_per_atom": 2.2, "centre_eV": -3.92, "lower_mark_eV": -8.5, "upper_mark_eV": -0.7}}, "states_at_the_fermi_level_per_eV_per_atom": 0.38, "mean_states_per_eV_per_atom_in_ranges_from_the_fermi_level": {"−1.5 to 0 eV": 0.38, "−0.3 to 0 eV": 0.37, "0 to 0.3 eV": 0.41, "0 to 1.5 eV": 0.41}, "shares_at_the_fermi_level_percent": {"In 5p": 40, "Ga 4p": 29, "In 5s": 14, "Ga 4s": 10, "the rest": 7}, "states_at_the_fermi_level_per_eV_per_atom_of_its_element": {"Zn 3d": 0.012, "In 5s": 0.11, "In 5p": 0.31, "Ga 4s": 0.098, "Ga 4p": 0.29}}, "ground_state": {"method": "r²SCAN", "program": "our DFT code", "energy_above_hull_meV_per_atom": 68, "magnetic_order": "none"}, "notes_on_the_results": {"notes": ["Within 1.5 eV of the Fermi level the density of states, per eV and atom and averaged over about 0.1 eV, is highest (0.44) at the upper end of that range. Within 1.5 eV of the Fermi level it is lowest (0.36) at −0.05 eV."]}, "run_times": {"this_property": ["Our DFT code, r²SCAN single point with density of states (8 atoms, 9×9×9 k-mesh, 16×16×16 k-mesh for the density of states): 62 s on 16 vCPUs (AMD EPYC)."]}}